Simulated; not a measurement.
{"formula": "WNi6Zn", "space_group": "P4/mmm", "property": "orbital make-up of the electronic states", "method": {"name": "r²SCAN, with Löwdin's projections of the states", "program": "our DFT code", "known_error": "In our tests on 61 crystals, our DFT code and VASP agreed within 0.05 eV on a centre and 1 point on a share nine times in ten, but another choice of orbitals often changes a share by 10 to 60% of itself, and typically moves a centre by 0.1 eV, or by 0.3 for an early metal's d and 0.7 for a metal's p."}, "notes": ["Our DFT code projects the states on free atoms' orbitals, made orthogonal by Löwdin's method, and our own script averages over energy, so counts and shares are approximate.", "A shell's centre is the mean energy of the middle 80% of its filled states, over all its element's atoms, and its marks are the means around their 10% and 90% points. Its count includes its share of the bonds, so a formally empty shell has one too.", "In our tests against measurement (in arXiv:1505.05245 and arXiv:2007.11150), r²SCAN put the d states of Zn and Cd 1.6 to 3.2 eV too high.", "Energies are from the Fermi level, and states are counted down to −12 eV, or −17 for W 5d and Zn 3d. A shell may have gaps between its marks, so its centre is a mean and needn't be a level. Weight in a distant band can pull a mark far out, and the centre too.", "Densities of states are of both spins, and are converged to about 5%, except beside narrow peaks and in dips. Those at the Fermi level are averaged over about 0.1 eV, so beside a steep edge they take in its tail.", "The rest of the states lies in shells that aren't named, such as most elements' outer s, or in no orbital, as between the atoms. Most metals' empty p shells aren't projected on, so their neighbours' counts and shares take in part of that weight.", "These states are calculated without spin–orbit coupling, which would split W 5d."], "structure": {"cell": {"a": 3.574, "c": 7.056}, "sites": [["W", "1a", 0, 0, 0], ["Ni", "1c", 0.5, 0.5, 0], ["Ni", "1d", 0.5, 0.5, 0.5], ["Ni", "4i", 0, 0.5, 0.2481], ["Zn", "1b", 0, 0, 0.5]], "relaxed_in": "r²SCAN", "starting_structure": "a calculated one from the Open Quantum Materials Database"}, "values": {"filled_shells": {"W 5d": {"electrons_per_atom": 5.1, "centre_eV": -4.14, "lower_mark_eV": -5.9, "upper_mark_eV": -1.6}, "Ni 3d": {"electrons_per_atom": 8.9, "centre_eV": -2.32, "lower_mark_eV": -4.3, "upper_mark_eV": -0.9}, "Zn 3d": {"electrons_per_atom": 10.0, "centre_eV": -7.47, "lower_mark_eV": -7.7, "upper_mark_eV": -6.7}}, "states_at_the_fermi_level_per_eV_per_atom": 0.14, "mean_states_per_eV_per_atom_in_ranges_from_the_fermi_level": {"−1.5 to 0 eV": 1.32, "−0.3 to 0 eV": 0.19, "0 to 0.3 eV": 0.54, "0 to 1.5 eV": 0.75}, "shares_at_the_fermi_level_percent": {"Ni 3d": 53, "W 5d": 24, "the rest": 23}, "states_at_the_fermi_level_per_eV_per_atom_of_its_element": {"W 5d": 0.28, "Ni 3d": 0.1, "Zn 3d": 0.001}}, "ground_state": {"method": "r²SCAN", "program": "our DFT code", "energy_above_hull_meV_per_atom": 0, "magnetic_order": "none"}, "notes_on_the_results": {"notes": ["Within 1.5 eV of the Fermi level the density of states, per eV and atom and averaged over about 0.1 eV, is highest (2.37) at −1.30 eV. Within 1.5 eV of the Fermi level it is lowest (0.13) at −0.05 eV."]}, "run_times": {"this_property": ["Our DFT code, r²SCAN single point with density of states (8 atoms, 500 k-points, 3,240-point k-mesh for the density of states): 51 s on 4 vCPUs (AMD EPYC)."]}}